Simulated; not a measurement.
{"formula": "Sc5Ru4Au", "space_group": "P4/mmm", "property": "optical response and colour of a metal", "method": {"name": "r²SCAN", "program": "dft", "known_error": "In our tests on 21 metals, its reflectance near 633 nm missed the measured one by 4 percentage points in the median, but by 19 to 28 in copper, TiN and AuAl₂, and in an earlier test by 38 in VN."}, "notes": ["The spectrum is that of independent particles, without local fields or spin–orbit coupling. The free electrons' damping isn't calculated, but taken as 0.1 eV. The transitions between bands are smeared by 0.1 eV, and their lifetimes, which would smooth peaks and dips, are left out.", "A reflectance is a flat surface's at normal incidence, and the colour is that of its mirror reflection in daylight. They and ε are means over polarisations. The film is free-standing and has that mean ε, and the sunlight is AM1.5G. The sphere is far smaller than the wavelength, and a value for a range is a mean over photon energy. The dip is the lowest clear local minimum from 390 to 750 nm, and its place is only rough.", "The lowest plasmon is taken as the first energy at which ε₁ rises through zero with an ε₂ under 2, or under 5 if that zero is sharp. The strongest peak of energy loss can lie far higher. Over 8 eV ε₁ often grazes zero, so the plasmon can be many eV wide, and another zero could have counted. Its energy hasn't been tested against measurement."], "structure": {"cell": {"a": 3.232, "c": 16.122}, "sites": [["Sc", "1a", 0, 0, 0], ["Sc", "2g", 0, 0, 0.195], ["Sc", "2g", 0, 0, 0.3875], ["Ru", "2h", 0.5, 0.5, 0.0993], ["Ru", "2h", 0.5, 0.5, 0.2984], ["Au", "1d", 0.5, 0.5, 0.5]], "relaxed_in": "r²SCAN", "starting_structure": "a calculated one from the Open Quantum Materials Database"}, "values": {"unscreened_plasma_energy_of_free_electrons_eV": 5.29, "least_unscreened_plasma_energy_over_polarisations_eV": 4.93, "polarisation_of_plasmon_and_onset": "along c", "lowest_plasmon_eV": 11.41, "interband_onset_eV": null, "reflectance_percent": {"450 nm": 42, "550 nm": 43, "633 nm": 41, "650 nm": 42}, "permittivity_at_633_nm": {"ε1": 3.0, "ε2": 11}, "dip_in_reflectance": {"wavelength_nm": 610, "reflectance_percent": 41}, "interband_ε2": {"0.5 eV": 67, "0.75 eV": 32, "1 eV": 26, "1.25 eV": 15, "1.5 eV": 11, "2 eV": 11, "3 eV": 14, "5 eV": 12}, "colour_CIELAB": {"L*": 71, "a*": -2, "b*": 0, "C*": 2}, "sunlight_absorbed_by_an_opaque_piece_percent": 41, "daylight_through_a_10_nm_film_percent": 32, "width_of_hyperbolic_range_eV": 0.0, "absorption_of_a_small_sphere_in_water_um2_per_um3": {"400 to 700 nm": 15, "700 to 1350 nm": 7.8}, "mean_interband_ε2_from_800_to_2500_nm": 26}, "ground_state": {"method": "r²SCAN", "program": "dft", "energy_above_hull_meV_per_atom": 5, "magnetic_order": "none"}, "notes_on_the_results": {"notes": ["The free electrons' plasma energy is 5.29 eV (4.9 across c and 5.9 along c). The plasmon is given for light polarised along c, where the crystal conducts best. That polarisation's ε₁ first rises through zero at 2.03 eV, but with an ε₂ of 8.2 that is too damped to count as a plasmon. The lowest zero that is sharp, or has little loss, is the plasmon at 11.41 eV.", "Up to 8 eV, the mean ε₂ of the transitions between bands has a local peak of 18 at 4.2 eV. For light polarised along c, the ε₂ of the transitions between bands is already over 1 at 0.3 eV, the lowest energy that is looked at, so no onset is given. A clear window, in which it stays under 1 just above the plasmon, is looked for only where the plasmon lies under 5 eV.", "At 633 nm, by axis, ε is 5.3 + 12i across c and −1.5 + 8.0i along c. Depending on the polarisation, it reflects 40% across c and 43% along c, a contrast of 3 points.", "Between 0.5 and 5 eV, a small sphere of it in water absorbs with its most prominent peak at 1.83 eV, where its cross-section for each volume is 17 μm² per μm³ and ε is −4.7 + 8.0i for the polarisation that absorbs most. By 5 eV that cross-section has risen further, to 44. The sphere's plasmon needs ε₁ near −3.5 and a small ε₂.", "From 1.73 eV to 2.02 eV, ε₁ is negative for one polarisation and positive for another, and that is the widest of several such stretches. But to count as hyperbolic it has to be larger in size than ε₂ in both, and no such range is 0.05 eV wide. Within that stretch it comes nearest at 1.90 eV, where ε is 4.2 + 11i across c and −2.9 + 7.9i along c."]}, "run_times": {"this_property": ["r²SCAN single point with independent-particle optics (10 atoms, 507 k-points, 96 empty bands, k·p interpolation between the k-points): 30 min on 4 vCPUs (AMD EPYC)."]}}